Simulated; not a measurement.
{"formula": "BaSm2Te4", "space_group": "Pnma", "property": "band gap under pressure", "method": {"name": "r²SCAN+rVV10, from cells of slightly less and more volume with the shape and atoms relaxed, at 0 K", "program": "our DFT code", "known_error": "In our tests of r²SCAN on nine mostly stiff crystals without moments, the gap's dE/d ln V was on average 1.0 eV from the measured one and its dE/dP 7 meV per GPa, though a soft crystal's error per GPa can be many times that; none of those tests used our PAW files with 4f in the core."}, "notes": ["With 4f held in the core, the band edges are those of the other electrons, and the real crystal may have a 4f level between them.", "The slopes leave out spin–orbit coupling, which can change them.", "The remaining notes are on the crystal's structure and ground state.", "Sm is calculated as trivalent, with its 4f electrons held in the core, so their moment and levels are left out. Its PAW file is pslibrary's, regenerated with an added f projector that was set by agreement with VASP.", "Sm's empty 4f level may really lie below the conduction band, and narrow the gap.", "Without spin–orbit coupling, a narrow gap in r²SCAN+rVV10 of a compound of Sb, Te, Hg or Tl can be too wide as well as too narrow.", "With spin–orbit coupling a gap in r²SCAN+rVV10 is usually too narrow, so it needn't be nearer the real one than the gap without.", "The ground state's values with spin–orbit coupling are our DFT code's without it, plus the changes that VASP finds in r²SCAN, since our DFT code can't add it with our PAW files that hold 4f electrons in the core."], "caution": "The crystal's structure or ground state is in some doubt; see the notes after the results.", "structure": {"cell": {"a": 13.785, "b": 4.522, "c": 16.407}, "sites": [["Ba", "4c", 0.24, 0.25, 0.1678], ["Sm", "4c", 0.0638, 0.25, 0.3916], ["Sm", "4c", 0.0802, 0.25, 0.9028], ["Te", "4c", 0.0898, 0.25, 0.5789], ["Te", "4c", 0.2936, 0.25, 0.8329], ["Te", "4c", 0.369, 0.25, 0.5287], ["Te", "4c", 0.4751, 0.25, 0.2835]], "relaxed_in": "r²SCAN+rVV10", "starting_structure": "a measured one from the Crystallography Open Database"}, "values": {"gap_slope_with_pressure_meV_per_GPa": -80.6, "gap_slope_with_log_volume_eV": 3.29, "least_direct_gap_slope_with_log_volume_eV": 3.29, "hydrostatic_bulk_modulus_GPa": 40.8}, "ground_state": {"method": "r²SCAN+rVV10", "program": "our DFT code", "energy_above_hull_meV_per_atom": 0, "band_gap_eV": 1.03, "band_gap_with_spin_orbit_eV": 0.82, "magnetic_order_without_4f_moments": "none"}, "notes_on_the_results": {"notes": ["With 2% less and more volume (steps of 0.02 in ln V), and the shape and atoms relaxed, the pressure changes by +0.84 and −0.80 GPa, which is a bulk modulus of 40.8 GPa. Each 1% of volume changes a by 0.46%, b by 0.28% and c by 0.27%.", "The r²SCAN+rVV10 gap changes by −67 meV when squeezed and by +64 meV when stretched, so dE/d ln V is 3.29 eV and dE/dP is −80.6 meV per GPa.", "The gap stays direct, so the least direct gap has nearly the same slope.", "The remaining notes are on the crystal's structure and ground state.", "The ground state's band edges weren't searched for again with spin–orbit coupling, so its gap with that may be too wide."]}, "run_times": {"this_property": ["Our DFT code, r²SCAN+rVV10 relaxation in a fixed cell, 8 runs (28 atoms, 48 k-points): from 29 s (1 step) to 3.1 min (5 steps) on 16 vCPUs (Intel Xeon), summing to 13 min.", "Our DFT code, r²SCAN+rVV10 single point with band energies, 3 runs (28 atoms): from 33 s (12 k-points, bands at 21 k-points) to 48 s (12 k-points, bands at 24 k-points) on 16 vCPUs (Intel Xeon), summing to 2.0 min.", "Together these used 4.1 vCPU-hours."]}}